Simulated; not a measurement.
{"reaction": "SiH2Br2 + NH3 → SiH2Br(NH2) + HBr", "what": "Exchange of Br in dibromosilane with NH3, in the gas", "ligands": {"NH2": "amido"}, "about": "Each species is calculated as one uncharged molecule in vacuum, in its lowest form found, whatever its form in a real solid, liquid or vapour. Molecules are chosen to fill series, and some have never been made.", "series": ["Exchange of X in SiH2X2 with NH3, in the gas", "Exchange of Br in SiH2Br2 with a co-reactant, in the gas"], "method": {"program": "Our DFT code, in Gaussian basis sets, with all electrons and scalar relativity (X2C).", "structures": "Shapes, conformers and spins were searched with the learned potential OrbMol-v2. The lowest few of each spin were then relaxed in PBE0-D3(BJ), which also gave the harmonic vibrations. That used x2c-TZVPPall on C and H, and the energies' basis on other atoms.", "energies": "Single points on those structures, each with a search for lower electronic states, in x2c-TZVPPall (quadruple zeta from K on) with added diffuse functions, and with no counterpoise correction. Open shells are unrestricted, and so is a singlet where that lowers it. Each species has the spin that is lowest in ωB97M-V, which is the main method. ωB97M(2) is a double hybrid.", "CCSD(T)": "On restricted Hartree–Fock orbitals, in x2c-TZVPPall, plus MP2's change on going to x2c-QZVPPall with added diffuse functions. Hf to Hg instead have cc-pwCVTZ-PP and cc-pwCVQZ-PP, with core potentials. The valence is correlated, with any shells just under it, and the rest is frozen. It isn't extrapolated to a complete basis.", "ωB97M-V in PySCF": "A repeat in a second code, PySCF, on the same structures, in def2-TZVPPD, which has core potentials beyond Kr and otherwise no relativity.", "thermal_terms": "An ideal gas at 1 bar, of rigid rotors with PBE0-D3(BJ)'s unscaled harmonic vibrations. The entropy of modes under about 100 cm⁻¹ is damped by Grimme's formula. Only one conformer counts, so entropies and free energies of floppy molecules are rough. All the methods share these terms, and the spin–orbit shift.", "charges_and_bond_orders": "Intrinsic charges and spin populations come from our DFT code's own form of intrinsic atomic orbitals, and bond orders are Wiberg–Mayer indices in similar orbitals.", "spin_orbit_coupling": "Only degenerate radicals' first-order lowering is counted, from their PBE0 orbitals, or for a free atom from our DFT code's built-in PBE atom."}, "check_against_measurements": "On 30 measured exchange enthalpies (nearly all the mean, per ligand, of replacing all of a centre's halides, methyls or hydrides with HF or water), ωB97M-V is off by a mean of 5 kJ/mol (11%), and passes the marks that were set beforehand. Its changes between like molecules are 19% off, and 58 of the 58 clear ones have the right sign. The other methods' mean errors are PBE0-D3(BJ) 15% on 32, r²SCAN-D4 10% on 32, ωB97M(2) 9.7%, CCSD(T) 7.6%. Cases that the two ωB97M functionals were probably fitted to don't count for those.", "check_of_the_search": "Of 139 random reactions that were searched again, with 2.5 times the effort and other random starts, 0 of 263 species and 2 of 32 saddles came out over 4 kJ/mol lower. The largest fall in a barrier was 41 kJ/mol (13%). The reaction enthalpies moved by a mean of 0.1 kJ/mol (0.04%). That leaves out 1 whose repeat hadn't ended.", "products_less_reactants": {"enthalpy_at_298_K_kJ_per_mol": {"ωB97M-V": 22.1, "PBE0-D3(BJ)": 27.2, "r²SCAN-D4": 24.5, "ωB97M(2)": 23.8, "CCSD(T)": 22.3, "ωB97M-V in PySCF": 20.5}, "agreement": "The 6 values agree on its sign. They span 7 kJ/mol, or 30% of ωB97M-V's.", "its_parts_kJ_per_mol": {"ωB97M-V electronic energy": 30.8, "spin–orbit shift": 0.0, "PBE0-D3(BJ) zero-point energy": -8.7, "heating to 298 K": -0.1}, "PBE0-D3(BJ)_entropy_at_298_K_J_per_mol_K": 2, "ωB97M-V_Gibbs_energy_at_1_bar_kJ_per_mol": {"298 K": 21, "500 K": 20, "700 K": 19}, "D3(BJ)_dispersion's_part_of_PBE0's_value_kJ_per_mol": 0.9}, "barrier": {"path": "One step, in the reactant's spin, in which one molecule of the co-reactant binds to the centre, and passes a hydrogen to the leaving ligand's donor atom. No other mechanism was searched, and one may be faster. Any complex of the two reactants isn't calculated here. Where a Lewis acid meets a base such as NH3 or H2O, the barrier from their complex can be higher by 100 kJ/mol or more.", "search": "It's the lowest found in 16 tries with the learned potential OrbMol-v2, refined in PBE0-D3(BJ). It was followed downhill to both sides in PBE0-D3(BJ) too.", "check_against_measurements": "This kind of step is unchecked, as the check had no such case. A check on 9 measured activation energies (of β-hydride elimination from alkyls of B, Al and Ga, and of the decay of SiH4, Si2H6 and GeH4) missed its marks, as only 5 gave a saddle in PBE0. With ωB97M-V added for such saddles, 9 of the same cases give one, and ωB97M-V is off by a mean of 10 kJ/mol (6.3%), and most on Si2H6, whose saddle lies under its products. Its changes between like molecules are 83% off, and too few are clear for a verdict.", "from_the_separate_reactants_to_the_saddle_without_tunnelling": {"enthalpy_at_298_K_kJ_per_mol": {"ωB97M-V": 23.9, "PBE0-D3(BJ)": 12.9, "r²SCAN-D4": 9.8, "ωB97M(2)": 24.4, "CCSD(T)": 25.0, "ωB97M-V in PySCF": 21.4}, "agreement": "The 6 values agree on its sign. They span 15 kJ/mol, or 64% of ωB97M-V's.", "its_parts_kJ_per_mol": {"ωB97M-V electronic energy": 31.0, "spin–orbit shift": 0.0, "PBE0-D3(BJ) zero-point energy": -1.9, "heating to 298 K": -5.2}, "PBE0-D3(BJ)_entropy_at_298_K_J_per_mol_K": -151, "ωB97M-V_Gibbs_energy_at_1_bar_kJ_per_mol": {"298 K": 69, "500 K": 100, "700 K": 132}, "D3(BJ)_dispersion's_part_of_PBE0's_value_kJ_per_mol": -7.3}, "saddle_in_PBE0-D3(BJ)": {"imaginary_wavenumber_cm⁻¹": 118, "breaking": [{"bond": "N–H", "length_Å": 1.237, "order": 0.47}, {"bond": "Si–Br", "length_Å": 3.474, "order": 0.05}], "forming": [{"bond": "Br–H", "length_Å": 1.735, "order": 0.45}, {"bond": "Si–N", "length_Å": 1.794, "order": 0.73}], "moving_hydrogen's_intrinsic_charge_e": 0.25, "centre's_intrinsic_charge_e": 0.89, "atoms_Å": "Si 0.000 0.000 0.000; H -0.855 1.054 -0.560; H -0.636 -0.962 0.908; Br 1.725 0.934 1.024; Br -2.099 -1.775 -2.124; N 0.631 -0.944 -1.390; H -0.433 -1.386 -1.839; H 1.093 -0.390 -2.104; H 1.237 -1.718 -1.138"}}, "rates": {"method": "Transition-state theory for this one path, with no tunnelling or recrossing, for a free precursor molecule in 100 Pa of the co-reactant. It's capped where the step or its reverse would outrun the collisions of hard spheres 5 Å across. Where the two bind by over about 90 kJ/mol, most of the precursor can be held as their complex, and reacts more slowly than this. It's the forward rate alone, in the high-pressure limit, so a small molecule at a reactor's pressure can be far slower, and a surface far faster. The rates aren't checked against measurements, and an error of 10 kJ/mol changes one 8-fold at 300 °C. The methods share their entropies, whose error can be tenfold too, and isn't in the spread.", "200 °C": {"log10_of_the_rate_per_s": {"ωB97M-V": -0.6, "PBE0-D3(BJ)": 0.6, "r²SCAN-D4": 0.9, "ωB97M(2)": -0.7, "CCSD(T)": -0.8}, "spread_across_methods_in_powers_of_ten": 1.7, "in_ωB97M-V": {"set_by": "the saddle", "ΔH_kJ_per_mol": 24, "log10_of_the_prefactor_of_exp(−ΔH/RT)_per_s": 2.0}}, "300 °C": {"log10_of_the_rate_per_s": {"ωB97M-V": -0.1, "PBE0-D3(BJ)": 0.9, "r²SCAN-D4": 1.2, "ωB97M(2)": -0.2, "CCSD(T)": -0.2}, "spread_across_methods_in_powers_of_ten": 1.4, "in_ωB97M-V": {"set_by": "the saddle", "ΔH_kJ_per_mol": 25, "log10_of_the_prefactor_of_exp(−ΔH/RT)_per_s": 2.1}}, "400 °C": {"log10_of_the_rate_per_s": {"ωB97M-V": 0.2, "PBE0-D3(BJ)": 1.1, "r²SCAN-D4": 1.3, "ωB97M(2)": 0.2, "CCSD(T)": 0.2}, "spread_across_methods_in_powers_of_ten": 1.2, "in_ωB97M-V": {"set_by": "the saddle", "ΔH_kJ_per_mol": 25, "log10_of_the_prefactor_of_exp(−ΔH/RT)_per_s": 2.2}}}, "species": [{"species": "SiH2Br2", "name": "dibromosilane", "formula": "H2Br2Si", "spin": "singlet", "starts_relaxed": {"by the learned potential": 16, "by DFT, until clearly higher": 3}, "in_PBE0-D3(BJ)": {"bonds_to_the_centre": [{"ligand": "H", "count": 2, "distances_Å": {"Si–H": 1.475}, "bond_order": 0.91, "relaxed_force_constant_N_per_m": 294, "ligand's_intrinsic_charge_e": -0.11}, {"ligand": "Br", "count": 2, "distances_Å": {"Si–Br": 2.205}, "bond_order": 0.95, "relaxed_force_constant_N_per_m": 237, "ligand's_intrinsic_charge_e": -0.25}], "angles_degrees": {"Br–Si–Br": [111], "Br–Si–H": [108], "H–Si–H": [113]}, "centre's_charge_e": {"intrinsic": 0.72, "Bader": 2.69}, "dipole_moment_D": 1.04, "highest_filled_level_eV": -8.6, "orbital_gap_eV": 7.78, "zero_point_energy_kJ_per_mol": 50.9, "entropy_at_298_K_J_per_mol_K": 310, "strongest_harmonic_infrared_bands_[cm⁻¹,km/mol]": [[469, 100], [832, 256], [935, 101], [2258, 57], [2276, 58]], "atoms_Å": "Si 0.000 0.000 0.000; H -0.042 1.092 -0.991; H -0.880 0.251 1.157; Br 2.071 -0.198 0.731; Br -0.661 -1.856 -0.988"}}, {"species": "NH3", "name": "ammonia", "formula": "H3N", "smiles": "N", "spin": "singlet"}, {"species": "SiH2Br(NH2)", "name": "aminobromosilane", "formula": "H4BrNSi", "spin": "singlet", "starts_relaxed": {"by the learned potential": 24, "by DFT, until clearly higher": 3}, "in_PBE0-D3(BJ)": {"bonds_to_the_centre": [{"ligand": "H", "count": 2, "distances_Å": {"Si–H": 1.477}, "bond_order": 0.92, "relaxed_force_constant_N_per_m": 293, "ligand's_intrinsic_charge_e": -0.13}, {"ligand": "Br", "count": 1, "distances_Å": {"Si–Br": 2.24}, "bond_order": 0.86, "relaxed_force_constant_N_per_m": 208, "ligand's_intrinsic_charge_e": -0.33}, {"ligand": "NH2", "count": 1, "distances_Å": {"Si–N": 1.702}, "bond_order": 0.95, "relaxed_force_constant_N_per_m": 427, "ligand's_intrinsic_charge_e": -0.33}], "angles_degrees": {"Br–Si–H": [106], "Br–Si–N": [115], "H–Si–H": [113], "H–Si–N": [109]}, "centre's_charge_e": {"intrinsic": 0.91, "Bader": 2.83}, "dipole_moment_D": 2.01, "highest_filled_level_eV": -7.93, "orbital_gap_eV": 7.5, "zero_point_energy_kJ_per_mol": 117.0, "entropy_at_298_K_J_per_mol_K": 306, "strongest_harmonic_infrared_bands_[cm⁻¹,km/mol]": [[459, 270], [877, 268], [932, 106], [2254, 70], [2267, 92]], "atoms_Å": "Si 0.000 0.000 0.000; H -0.466 -0.998 -0.984; H 0.149 1.355 -0.567; Br -1.637 0.159 1.521; N 1.509 -0.502 0.606; H 2.057 0.124 1.174; H 1.644 -1.457 0.895"}}, {"species": "HBr", "name": "hydrogen bromide", "formula": "HBr", "smiles": "Br", "spin": "singlet"}], "run_times": ["search over shapes, conformers and spins, with the learned potential OrbMol-v2, 4 runs (2 to 7 atoms): 10 to 36 s each on 4 vCPUs (AMD EPYC).", "PBE0-D3(BJ) relaxations and vibrations, in our DFT code, 4 runs (2 to 7 atoms): 6 to 143 s each on 4 vCPUs (AMD EPYC).", "single points in four functionals, with PBE0's charges and bond orders, in our DFT code, 5 runs (2 to 9 atoms): 10 to 71 s each on 4 vCPUs (AMD EPYC).", "CCSD(T) in a triple-zeta basis, and MP2 in a quadruple-zeta one, in our DFT code, 2 runs (5 to 7 atoms): 16 to 17 s each on 8 vCPUs (AMD EPYC).", "CCSD(T) in a triple-zeta basis, and MP2 in a quadruple-zeta one, in our DFT code, 2 runs (2 to 4 atoms): 3 s each on 4 vCPUs (AMD EPYC).", "search for the saddle point, with the learned potential OrbMol-v2 (9 atoms): 70 s on 4 vCPUs (AMD EPYC).", "PBE0-D3(BJ) saddle search and vibrations, in our DFT code (9 atoms): 416 s on 4 vCPUs (AMD EPYC).", "CCSD(T) in a triple-zeta basis, and MP2 in a quadruple-zeta one, in our DFT code (9 atoms): 32 s on 16 vCPUs (AMD EPYC)."]}